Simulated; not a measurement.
{"formula": "Ni(SeO3)2", "space_group": "P2_1/c", "property": "orbital make-up of the electronic states", "method": {"name": "r²SCAN+U (U = 2.4 eV on Ni), with Löwdin's projections of the states", "program": "our DFT code", "known_error": "In our tests on eleven compounds of Cr to Ni, VASP's U, which acts on other orbitals than our DFT code's, gave the d states 1 to 9 points more of the valence edge, in one made the lowest empty state another band's, and moved the d states' centre up by up to 0.4 eV and the anion's p down by up to 0.6 in the five where those were compared, while another choice of orbitals often changes a share by 10 to 60% of itself."}, "notes": ["Our DFT code projects the states on free atoms' orbitals, made orthogonal by Löwdin's method, and our own script averages over energy, so counts and shares are approximate.", "A shell's centre is the mean energy of the middle 80% of its filled states, over all its element's atoms, and its marks are the means around their 10% and 90% points. Its count includes its share of the bonds, so a formally empty shell has one too.", "What a shell has below the lowest energy that is counted, as in the 2s bands of N, O and F, is left out, so its count can be short.", "Energies are from the valence-band top, and states are counted down to −12 eV. A shell may have gaps between its marks, so its centre is a mean and needn't be a level. Weight in a distant band can pull a mark far out, and the centre too.", "The U lowers the filled states of the shell that it acts on and raises the empty ones, so these figures depend on its size.", "The shares of the highest filled and the lowest empty state are means over any states that are degenerate with them. Those within 0.3 eV can differ, since a flatter band nearby can outweigh that state.", "The rest of the states lies in shells that aren't named, such as most elements' outer s, or in no orbital, as between the atoms. Most metals' empty p shells aren't projected on, so their neighbours' counts and shares take in part of that weight.", "These states are calculated without spin–orbit coupling, which would split Se 4p.", "The remaining notes are on the crystal's structure and ground state.", "In a compound of low-spin Fe, Co or Ni without moments, the gap in r²SCAN+U can be too wide as well as too narrow."], "values": {"filled_shells": {"Ni 3d": {"electrons_per_atom": 8.0, "centre_eV": -3.78, "lower_mark_eV": -5.9, "upper_mark_eV": -1.4}, "Se 4p": {"electrons_per_atom": 2.0, "centre_eV": -4.61, "lower_mark_eV": -6.6, "upper_mark_eV": -0.9}, "O 2p": {"electrons_per_atom": 4.8, "centre_eV": -2.79, "lower_mark_eV": -6.5, "upper_mark_eV": -0.5}}, "shares_within_0.3_eV_of_the_valence_band_top_percent": {"O 2p": 80, "Se 4p": 7, "Ni 3d": 5, "the rest": 8}, "shares_within_0.3_eV_of_the_conduction_band_bottom_percent": {"Ni 3d": 47, "O 2p": 45, "Se 4p": 2, "the rest": 6}, "shares_of_the_highest_filled_state_percent": {"O 2p": 77, "Se 4p": 8, "Ni 3d": 5, "the rest": 10}, "shares_of_the_lowest_empty_state_percent": {"Ni 3d": 49, "O 2p": 42, "Se 4p": 2, "the rest": 7}}, "structure": {"cell": {"a": 4.991, "b": 6.59, "c": 8.64, "beta": 124.47}, "sites": [["Ni", "2a", 0, 0, 0], ["Se", "4e", 0.3153, 0.1722, 0.8003], ["O", "4e", 0.1952, 0.0774, 0.2492], ["O", "4e", 0.2761, 0.7251, 0.5799], ["O", "4e", 0.3035, 0.1618, 0.9977]], "relaxed_in": "r²SCAN+U (U = 2.4 eV on Ni)", "starting_structure": "a guess, made by putting other elements into another crystal's structure, and relaxing or resizing it with learned potentials"}, "ground_state": {"method": "r²SCAN+U", "program": "our DFT code", "energy_above_hull_meV_per_atom": 117, "magnetic_order": "none"}, "run_times": {"this_property": ["Our DFT code, r²SCAN+U single point with density of states (18 atoms, 80 k-points, 792-point k-mesh for the density of states): 37 s on 16 vCPUs (AMD EPYC)."]}}